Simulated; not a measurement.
{"formula": "C14H14CuN8O12", "space_group": "P-1", "property": "band gap", "method": {"name": "HSE06, without phonons or spin–orbit coupling", "program": "dft", "known_error": "In our tests on nine magnetic oxides of copper, HSE06's gap was always wider than the measured one, by 1.4 eV on average."}, "notes": ["The least direct gap is taken within one spin.", "Excitations within a partly filled d shell can absorb light far below this gap.", "Coordinates of k are in the reciprocal axes of the conventional cell.", "The remaining notes are on the crystal's structure and ground state.", "r²SCAN+rVV10 can choose the wrong magnetic order, or give one to a crystal that really has none."], "caution": "The crystal's structure or ground state is in some doubt; see the notes after the results.", "values": {"band_gap_eV": 3.37, "gap_type": "indirect", "valence_top_at": "zone-boundary point k = (0, 0.5, 0)", "conduction_bottom_at": "zone-boundary point k = (0, 0, 0.5)", "least_direct_gap_eV": 3.43, "least_direct_gap_at": "Γ", "sizes_of_the_largest_moments_within_atomic_spheres_μB": {"Cu": 0.78}}, "structure": {"cell": {"a": 6.998, "b": 7.925, "c": 8.911, "alpha": 71.21, "beta": 80.53, "gamma": 86.91}, "sites": [["Cu", "1a", 0, 0, 0], ["C", "2i", 0.1667, 0.7489, 0.8427], ["C", "2i", 0.1646, 0.18, 0.5606], ["C", "2i", 0.1758, 0.0036, 0.655], ["C", "2i", 0.2332, 0.2159, 0.3975], ["C", "2i", 0.2539, 0.8736, 0.5841], ["C", "2i", 0.3119, 0.0876, 0.327], ["C", "2i", 0.324, 0.9126, 0.4216], ["O", "2i", 0.1424, 0.5099, 0.352], ["O", "2i", 0.1601, 0.3001, 0.8782], ["O", "2i", 0.1832, 0.8511, 0.1366], ["O", "2i", 0.276, 0.4307, 0.1481], ["O", "2i", 0.4232, 0.1483, 0.9219], ["O", "2i", 0.4329, 0.3978, 0.7257], ["N", "2i", 0.1232, 0.919, 0.8186], ["N", "2i", 0.2171, 0.3967, 0.2922], ["N", "2i", 0.2434, 0.7154, 0.7064], ["N", "2i", 0.3389, 0.2825, 0.8425], ["H", "2i", 0.1069, 0.2854, 0.6074], ["H", "2i", 0.1456, 0.6457, 0.9576], ["H", "2i", 0.1562, 0.7263, 0.2001], ["H", "2i", 0.298, 0.593, 0.7009], ["H", "2i", 0.3243, 0.8611, 0.1022], ["H", "2i", 0.3593, 0.1268, 0.1987], ["H", "2i", 0.383, 0.8094, 0.3719]], "relaxed_in": "r²SCAN+rVV10", "starting_structure": "a measured one from the Crystallography Open Database"}, "ground_state": {"method": "r²SCAN+rVV10", "program": "dft", "energy_above_hull_meV_per_atom": 437, "band_gap_eV": 1.88, "magnetic_order": "ferromagnetic", "kind_of_order_is_decided_in_this_method": false}, "notes_on_the_results": {"notes": ["Both edges belong to the minority spin.", "The remaining notes are on the crystal's structure and ground state.", "Its volume ends 7% smaller than in the measured structure from which it began. The calculation leaves out thermal and zero-point expansion.", "The magnetic order is undecided, since the lowest states are too close to rank with confidence."]}, "run_times": {"this_property": ["HSE06 single point with band energies (49 atoms, 18 k-points, bands at 8 k-points, spin-polarised): 72 s on 16 vCPUs (AMD EPYC)."]}}